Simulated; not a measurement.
{"formula": "U2O3Br4", "space_group": "C2/m", "property": "Bader charges", "method": {"name": "r²SCAN+rVV10, with Bader's analysis of the density", "program": "our DFT code", "known_error": "In our tests on over 100 crystals, our DFT code's and VASP's mean charges of an element differed by 0.01 e in the median, and by about 0.3 e at most, in perchlorates, where our DFT code's match a calculation with all the electrons."}, "notes": ["A Bader charge is not an oxidation state: in a salt it's usually smaller, and in an alloy it also counts how the atoms share the space.", "Our own script averages the atoms' charges, and gives any maximum of the density on a bond between two like atoms of a non-metal or metalloid to those atoms.", "The values leave out spin–orbit coupling.", "The remaining notes are on the crystal's structure and ground state.", "A partly filled 5f shell has several states in r²SCAN, and a calculation can end in one that is up to 0.1 eV per atom above the lowest, with another gap and another ranking of the magnetic orders.", "The ground state's moments on uranium are the spins alone, without the orbital moments that spin–orbit coupling brings. The real moments on uranium, and their order, may be quite different, or they may vanish.", "r²SCAN puts the filled 5f levels of uranium too high and the empty ones too low, so the real gap may be much wider than r²SCAN's, as it was by 1.5 to 2 eV in our tests of three dioxides.", "With spin–orbit coupling a gap in r²SCAN+rVV10 is usually too narrow, so it needn't be nearer the real one than the gap without.", "r²SCAN+rVV10 can choose the wrong magnetic order, or give one to a crystal that really has none."], "values": {"mean_charges_e": {"U": 2.67, "O": -1.09, "Br": -0.52}, "mean_basin_volumes_Å3": {"U": 17.5, "O": 16.9, "Br": 39.8}}, "structure": {"cell": {"a": 17.37, "b": 4.102, "c": 7.56, "beta": 108.3}, "sites": [["U", "4i", 0.0571, 0, 0.2822], ["O", "2a", 0, 0, 0], ["O", "4i", 0.4456, 0, 0.7091], ["Br", "4i", 0.1035, 0, 0.6832], ["Br", "4i", 0.2052, 0, 0.2488]], "relaxed_in": "r²SCAN+rVV10", "starting_structure": "a calculated one from the Alexandria database"}, "ground_state": {"method": "r²SCAN+rVV10", "program": "our DFT code", "energy_above_hull_meV_per_atom": 35, "magnetic_order": "antiferromagnetic"}, "notes_on_the_results": {"notes": ["The basins leave out 4% of the cell, where the density is under 0.001 electrons per bohr³.", "The remaining notes are on the crystal's structure and ground state.", "The crystal's relaxation began in space group P-1 with 9 atoms in the primitive cell, and ended within 0.03 Å of the higher symmetry of space group C2/m."]}, "run_times": {"this_property": ["Our DFT code, r²SCAN+rVV10 single point with Bader charges (18 atoms, 96 k-points, spin-polarised): 1.7 min on 16 vCPUs (Intel Xeon)."]}}